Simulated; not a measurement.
{"formula": "C6H6CuN5", "space_group": "Pmmn", "property": "orbital make-up of the electronic states", "method": {"name": "r²SCAN+rVV10, with Löwdin's projections of the states", "program": "our DFT code", "known_error": "In our tests on 61 crystals, our DFT code and VASP agreed within 0.05 eV on a centre and 1 point on a share nine times in ten, but another choice of orbitals often changes a share by 10 to 60% of itself, and typically moves a centre by 0.1 eV, or by 0.3 for an early metal's d and 0.7 for a metal's p."}, "notes": ["Our DFT code projects the states on free atoms' orbitals, made orthogonal by Löwdin's method, and our own script averages over energy, so counts and shares are approximate.", "A shell's centre is the mean energy of the middle 80% of its filled states, over all its element's atoms, and its marks are the means around their 10% and 90% points. Its count includes its share of the bonds, so a formally empty shell has one too.", "What a shell has below the lowest energy that is counted, as in the 2s bands of N, O and F, is left out, so its count can be short.", "Energies are from the valence-band top, and states are counted down to −12 eV. A shell may have gaps between its marks, so its centre is a mean and needn't be a level. Weight in a distant band can pull a mark far out, and the centre too.", "The shares of the highest filled and the lowest empty state are means over any states that are degenerate with them. Those within 0.3 eV can differ, since a flatter band nearby can outweigh that state.", "The rest of the states lies in shells that aren't named, such as most elements' outer s, or in no orbital, as between the atoms. Most metals' empty p shells aren't projected on, so their neighbours' counts and shares take in part of that weight.", "The remaining notes are on the crystal's structure and ground state.", "The gap in r²SCAN+rVV10 is typically 20 to 30% too narrow, by our tests."], "values": {"filled_shells": {"Cu 3d": {"electrons_per_atom": 9.6, "centre_eV": -0.73, "lower_mark_eV": -4.0, "upper_mark_eV": -0.2}, "C 2p": {"electrons_per_atom": 2.4, "centre_eV": -6.18, "lower_mark_eV": -8.2, "upper_mark_eV": -3.6}, "N 2p": {"electrons_per_atom": 3.6, "centre_eV": -4.98, "lower_mark_eV": -7.4, "upper_mark_eV": -2.0}, "H 1s": {"electrons_per_atom": 0.6, "centre_eV": -6.71, "lower_mark_eV": -8.7, "upper_mark_eV": -4.2}}, "shares_within_0.3_eV_of_the_valence_band_top_percent": {"Cu 3d": 77, "N 2p": 11, "C 2p": 5, "H 1s": 1, "the rest": 7}, "shares_within_0.3_eV_of_the_conduction_band_bottom_percent": {"C 2p": 41, "N 2p": 30, "H 1s": 14, "Cu 3d": 3, "the rest": 12}, "shares_of_the_highest_filled_state_percent": {"Cu 3d": 72, "N 2p": 18, "C 2p": 4, "the rest": 6}, "shares_of_the_lowest_empty_state_percent": {"C 2p": 40, "N 2p": 29, "H 1s": 16, "Cu 3d": 5, "the rest": 10}}, "structure": {"origin_choice": 2, "cell": {"a": 7.444, "b": 10.168, "c": 5.455}, "sites": [["Cu", "2a", 0.25, 0.25, 0.1265], ["C", "4e", 0.25, 0.0363, 0.526], ["C", "4e", 0.25, 0.5452, 0.7416], ["C", "4f", 0.5994, 0.25, 0.8174], ["N", "2b", 0.25, 0.75, 0.3016], ["N", "4e", 0.25, 0.1029, 0.3545], ["N", "4f", 0.041, 0.25, 0.913], ["H", "4e", 0.25, 0.0177, 0.9043], ["H", "8g", 0.1303, 0.6073, 0.7431]], "relaxed_in": "r²SCAN+rVV10", "starting_structure": "a measured one from the Crystallography Open Database"}, "ground_state": {"method": "r²SCAN+rVV10", "program": "our DFT code", "energy_above_hull_meV_per_atom": 281, "magnetic_order": "none"}, "notes_on_the_results": {"notes": ["The remaining notes are on the crystal's structure and ground state.", "Its volume ends 6% smaller than in the measured structure from which it began. The calculation leaves out thermal and zero-point expansion."]}, "run_times": {"this_property": ["Our DFT code, r²SCAN+rVV10 single point with density of states (36 atoms, 60 k-points, 480-point k-mesh for the density of states): 39 s on 16 vCPUs (AMD EPYC)."]}}